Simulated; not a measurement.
{"formula": "Ca6N3HBr2", "space_group": "P-3m1", "property": "elastic stiffness", "method": {"name": "r²SCAN, from the stresses under strains of about 1% with the atoms relaxed, at 0 K", "program": "dft", "known_error": "In our tests of r²SCAN on semiconductors and insulators without moments, the bulk modulus was typically 6% from the measured one (167 crystals), and the shear modulus 4%, mostly too high (57)."}, "notes": ["The constants are the independent ones, in Voigt's notation, with x along a and y in the plane of a and b.", "The first three moduli are a polycrystal's, as Hill's means of Reuss's and Voigt's bounds, and they give the sound speeds and the Debye temperature. The hydrostatic bulk modulus is a single crystal's, in the limit of zero pressure. The minimum conductivity is Cahill's estimate of what vibrations alone would carry in the same solid fully disordered, at high temperature, and isn't the crystal's.", "An elastically stable crystal can still have unstable vibrations.", "The remaining notes are on the crystal's structure and ground state.", "The gap in r²SCAN is typically 20 to 30% too narrow, by our tests."], "structure": {"cell": {"a": 3.659, "c": 19.532}, "sites": [["Ca", "2c", 0, 0, 0.2908], ["Ca", "2d", "1/3", "2/3", 0.0625], ["Ca", "2d", "1/3", "2/3", 0.5843], ["N", "1a", 0, 0, 0], ["N", "2d", "1/3", "2/3", 0.3531], ["H", "1b", 0, 0, 0.5], ["Br", "2d", "1/3", "2/3", 0.8234]], "relaxed_in": "r²SCAN", "starting_structure": "a calculated one, made by putting other elements into a structure from the Materials Project or the Crystallography Open Database and relaxing it with the learned potential PET-OMat"}, "values": {"bulk_modulus_GPa": 58.5, "shear_modulus_GPa": 40.3, "young_modulus_GPa": 98.4, "poisson_ratio": 0.22, "elastically_stable": true, "elastic_constants_GPa": {"C11": 134, "C12": 37.4, "C13": 24.9, "C33": 95.2, "C44": 32.8, "C14": -0.4}, "density_g_per_cm3": 3.25, "hydrostatic_bulk_modulus_GPa": 57.5, "bulk_modulus_bounds_GPa": [57.5, 59.6], "shear_modulus_bounds_GPa": [39.6, 41.1], "universal_anisotropy_index": 0.23, "bulk_over_shear_modulus": 1.45, "young_moduli_along_x_y_z_GPa": [119, 119, 87.9], "linear_compressibilities_along_x_y_z_per_TPa": [4.68, 4.68, 8.06], "longitudinal_sound_speed_km_per_s": 5.88, "transverse_sound_speed_km_per_s": 3.52, "mean_sound_speed_km_per_s": 3.9, "debye_temperature_K": 436, "minimum_lattice_thermal_conductivity_W_per_m_K": 1.0}, "ground_state": {"method": "r²SCAN", "program": "dft", "energy_above_hull_meV_per_atom": 6, "magnetic_order": "none"}, "run_times": {"this_property": ["r²SCAN relaxation in a fixed cell for the elastic constants, 5 runs (12 atoms, 144 k-points): from 6 s (1 step) to 51 s (5 steps) on 4 vCPUs, summing to 2.4 min."]}}